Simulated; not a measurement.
{"material": "amorphous SiO₂/largely crystalline HfO₂ with an oxide layer of 75% Mg and 25% Ta", "family": "dipole layers between amorphous silica and largely crystalline hafnia", "design": {"dopant": "Mg", "codopant": "Ta", "share": 25}, "added_cations_1e14_per_cm2": {"Mg": 5.44, "Ta": 1.81}, "method": "Learned potentials made this structure. NEP89 quenched the two films, and PET-MAD relaxed them, and then, with every mass set to 25 u, melted the middle of the stack at 5000 K, held it at 3200 K for 4.5 ps, cooled it to 1400 K in 9 ps and then to 100 K, and relaxed it. r²SCAN at 500 eV (PAW, Γ point, dipole correction) then relaxed it for up to 12 steps, towards 0.12 eV/Å. Atoms tagged 0 stayed where the potentials put them, and those tagged 2 moved as one body. The undoped stacks' and crystalline oxides' values were calculated beforehand in the DFT code, with the same PAW files. A threshold shift is the vacuum step of a blank, which is the same stack with a layer of HfO₂, less this stack's.", "check_against_measurements": "This method missed its check: for six elements, differences between mean shifts were 0.32 V off, where 0.25 was allowed and predicting no change gives 0.44. That supports a large change's direction, and not its size. The other quantities are unchecked.", "limits": "There is no silicon channel, gate metal or fixed charge, and the layer was put at the interface by hand. The potentials have no explicit long-range electrostatics. PET-MAD's energies favour large dipoles more than r²SCAN's do, so it probably exaggerates differences between layers. The slab's free faces can set its gap. The melt's height is fixed by an assumed volume for each oxide, which the added thickness mostly repeats.", "note": "This is one small glass. Its step scatters from glass to glass by 0.6 to 1.2 V, depending on the layer, so only the mean of many is a prediction. A state's shares are as the DFT code divides it among the atoms, and another division would give other shares.", "zero_of_the_shifts": "The blank only adds HfO₂ to HfO₂, which should shift nothing, yet its vacuum step lies 0.26 ± 0.05 V from that of the stack with no layer, for an unknown cause. So the zero of these shifts is unsure by about that much, and those from the blank were mostly more negative than the measured ones.", "threshold_shift_of_all_cells_V": {"mean": -0.267, "standard_error": 0.081, "cells": 128, "mean_from_the_stack_with_no_layer": -0.003}, "r2SCAN": {"vacuum_step_hafnia_less_silica_eV": -1.502, "slab_gap_eV": 3.795, "highest_filled_state_shares": {"O": 0.94, "Si": 0.04, "Hf": 0.0, "Mg": 0.02, "Ta": 0.0}, "lowest_empty_state_shares": {"O": 0.4, "Si": 0.0, "Hf": 0.58, "Mg": 0.0, "Ta": 0.02}, "threshold_shift_V": -0.125, "largest_force_left_eV_per_angstrom": 0.104, "dopants": {"Mg": {"effective_coordination_number": 4.36, "oxygen_bond_angstrom": 2.06, "share_of_its_oxygens_on_Si": 0.36, "share_of_its_oxygens_on_Hf": 0.72}, "Ta": {"effective_coordination_number": 4.68, "oxygen_bond_angstrom": 1.933, "share_of_its_oxygens_on_Si": 0.18, "share_of_its_oxygens_on_Hf": 0.82}}, "Si_O_Si_bridges": 40, "oxygens_on_one_Si": 16, "O_O_bonds": 0}, "structure_from_the_learned_potentials": {"cell_angstrom": [10.5, 10.5, 29.0], "elements": "O O O Si O Si Si Si O O O O O O Si O Si Si O O O O O O Si O Si O O Si Si Si O Si O O O Si Si O O O O O O O O Si O O O Si O Si O O O O O O Si O Si O Si O Si O Si O Si O O O O O O O Hf O O O O O O Hf Hf Hf O Hf O Hf O O Hf O O O O O O O O O O Hf O O Hf O O O O Hf O Hf Hf O O O O Hf O Hf O O Hf O O O Hf Hf O O Hf Hf Hf Hf O Hf Hf O O Hf O O O O O Mg Mg O O O O Mg Mg O Ta Mg Mg O Ta", "tags": "1010001111111110011110001100010101011111001110111010111000000010011100001121121121221222111112221212112112221122111122222121122111112122222122211111111111111111111", "positions_angstrom": [[4.049, 8.493, 10.901], [4.009, 0.845, 6.054], [2.471, 10.409, 12.664], [4.506, 9.771, 6.169], [3.148, 3.468, 6.522], [2.521, 4.906, 7.118], [3.065, 4.946, 10.068], [9.313, 4.05, 10.241], [5.046, 10.334, 12.591], [9.566, 5.534, 10.87], [6.94, 2.278, 13.22], [8.492, 8.804, 12.971], [1.654, 5.42, 10.647], [7.768, 6.256, 13.68], [5.355, 1.426, 18.129], [4.399, 2.02, 8.414], [7.486, 9.611, 6.361], [4.246, 2.16, 10.022], [3.898, 1.373, 14.5], [3.676, 0.723, 10.509], [7.966, 0.395, 11.641], [7.993, 0.663, 6.219], [10.472, 0.589, 6.604], [8.596, 8.468, 5.946], [4.595, 10.013, 11.041], [6.158, 7.139, 11.776], [9.773, 7.464, 6.502], [3.448, 8.718, 5.458], [9.188, 4.302, 8.632], [3.749, 0.064, 13.665], [3.411, 1.947, 7.117], [6.306, 6.085, 13.039], [0.634, 7.739, 5.613], [0.217, 2.95, 12.596], [2.069, 1.305, 7.775], [5.174, 6.398, 14.145], [0.377, 6.614, 12.858], [8.928, 9.613, 11.643], [0.446, 6.338, 11.238], [7.901, 3.355, 10.788], [2.666, 6.396, 6.41], [0.243, 10.16, 8.999], [8.832, 8.844, 10.204], [3.279, 3.377, 10.423], [1.356, 3.989, 13.032], [9.349, 5.873, 6.429], [5.907, 9.986, 10.028], [0.89, 10.414, 13.011], [0.637, 7.727, 10.42], [8.902, 1.745, 8.498], [5.692, 2.361, 10.804], [9.834, 4.478, 7.143], [4.205, 5.839, 10.76], [6.669, 3.18, 11.897], [10.408, 3.051, 10.971], [1.863, 9.152, 7.298], [10.144, 7.732, 8.079], [6.03, 9.548, 5.588], [9.42, 3.087, 6.338], [0.948, 4.583, 7.292], [9.185, 1.55, 6.897], [3.348, 5.159, 8.475], [5.031, 7.192, 10.628], [7.209, 9.273, 7.923], [2.166, 7.961, 6.184], [5.472, 1.415, 19.779], [10.251, 8.646, 9.412], [6.132, 4.601, 12.38], [1.078, 0.036, 7.66], [4.611, 9.432, 7.767], [5.838, 8.989, 8.721], [5.655, 7.423, 9.11], [0.451, 5.503, 17.768], [8.362, 5.937, 18.112], [1.687, 4.362, 23.49], [5.918, 4.496, 19.848], [5.598, 7.564, 19.836], [4.126, 0.853, 23.54], [1.825, 8.923, 15.839], [0.58, 9.404, 14.251], [1.722, 2.615, 21.533], [0.008, 9.973, 11.744], [1.686, 0.862, 23.486], [6.938, 7.856, 23.49], [0.356, 0.358, 19.567], [5.563, 4.356, 22.016], [0.315, 4.358, 22.014], [8.232, 6.105, 23.114], [1.525, 0.545, 16.407], [0.146, 1.426, 17.515], [3.566, 8.552, 16.927], [4.26, 5.812, 19.454], [7.654, 3.946, 15.74], [4.128, 4.355, 23.54], [5.563, 0.854, 22.017], [9.376, 0.858, 23.542], [9.824, 2.573, 16.061], [1.724, 9.606, 21.532], [6.058, 7.949, 17.117], [9.379, 4.357, 23.54], [3.601, 9.215, 14.559], [10.426, 8.161, 19.918], [9.695, 2.61, 21.724], [5.779, 10.425, 17.621], [9.341, 3.33, 13.398], [8.23, 9.604, 23.116], [9.7, 9.61, 21.726], [4.446, 2.604, 21.727], [4.679, 8.887, 18.521], [8.918, 8.132, 15.966], [6.973, 6.107, 21.531], [9.698, 6.107, 21.721], [6.343, 9.148, 14.889], [4.92, 7.885, 15.444], [3.816, 5.688, 17.584], [2.139, 4.531, 17.759], [8.228, 2.607, 23.117], [4.448, 9.604, 21.724], [6.974, 9.601, 21.533], [6.938, 4.359, 23.487], [1.688, 7.855, 23.484], [7.511, 9.432, 16.582], [1.724, 6.103, 21.528], [1.311, 5.286, 14.566], [7.881, 0.706, 15.202], [4.448, 6.104, 21.724], [0.312, 0.86, 22.017], [3.31, 10.314, 19.128], [8.168, 0.933, 20.015], [9.08, 0.04, 17.681], [1.759, 9.084, 19.351], [7.336, 2.792, 19.477], [9.38, 7.855, 23.536], [3.012, 4.304, 19.66], [0.315, 7.856, 22.012], [5.566, 7.854, 22.017], [2.979, 6.104, 23.112], [2.978, 2.606, 23.115], [4.128, 7.854, 23.54], [9.185, 4.55, 17.069], [2.98, 9.603, 23.114], [6.972, 2.605, 21.534], [6.935, 0.855, 23.487], [9.295, 7.336, 14.16], [3.966, 2.084, 17.682], [0.525, 1.48, 13.222], [8.057, 8.546, 18.747], [9.079, 3.212, 18.6], [3.108, 7.628, 19.471], [7.765, 1.324, 9.933], [6.979, 10.488, 13.465], [0.889, 8.6, 17.573], [9.998, 5.595, 15.263], [2.039, 7.015, 15.186], [6.613, 2.358, 17.724], [7.332, 6.732, 19.494], [2.913, 1.997, 16.004], [1.456, 2.674, 18.315], [9.071, 9.919, 19.552], [3.034, 2.246, 19.574], [9.883, 7.311, 17.952], [2.146, 3.924, 15.828], [8.296, 2.538, 14.784]]}, "structure_after_r2SCAN": {"cell_angstrom": [10.5, 10.5, 29.0], "elements": "O O O Si O Si Si Si O O O O O O Si O Si Si O O O O O O Si O Si O O Si Si Si O Si O O O Si Si O O O O O O O O Si O O O Si O Si O O O O O O Si O Si O Si O Si O Si O Si O O O O O O O Hf O O O O O O Hf Hf Hf O Hf O Hf O O Hf O O O O O O O O O O Hf O O Hf O O O O Hf O Hf Hf O O O O Hf O Hf O O Hf O O O Hf Hf O O Hf Hf Hf Hf O Hf Hf O O Hf O O O O O Mg Mg O O O O Mg Mg O Ta Mg Mg O Ta", "tags": "1010001111111110011110001100010101011111001110111010111000000010011100001121121121221222111112221212112112221122111122222121122111112122222122211111111111111111111", "positions_angstrom": [[4.046, 8.529, 10.884], [4.009, 0.845, 6.054], [2.484, 10.563, 12.621], [4.506, 9.771, 6.169], [3.148, 3.468, 6.522], [2.521, 4.906, 7.118], [3.073, 4.966, 10.062], [9.318, 4.105, 10.235], [5.082, 10.419, 12.513], [9.576, 5.598, 10.843], [6.957, 2.353, 13.178], [8.544, 8.928, 12.925], [1.643, 5.445, 10.573], [7.838, 6.367, 13.61], [5.483, 1.669, 17.94], [4.399, 2.02, 8.414], [7.486, 9.611, 6.361], [4.246, 2.191, 10.014], [4.002, 1.509, 14.378], [3.679, 0.75, 10.474], [7.976, 0.483, 11.564], [7.993, 0.663, 6.219], [10.472, 0.589, 6.604], [8.596, 8.468, 5.946], [4.606, 10.045, 10.995], [6.168, 7.205, 11.753], [9.773, 7.464, 6.502], [3.448, 8.718, 5.458], [9.188, 4.302, 8.632], [3.8, 0.19, 13.576], [3.411, 1.947, 7.117], [6.359, 6.174, 13.024], [0.634, 7.739, 5.613], [0.235, 3.046, 12.542], [2.069, 1.305, 7.775], [5.246, 6.488, 14.143], [0.446, 6.711, 12.78], [8.948, 9.713, 11.579], [0.47, 6.388, 11.175], [7.897, 3.43, 10.76], [2.666, 6.396, 6.41], [0.243, 10.16, 8.999], [8.838, 8.856, 10.195], [3.276, 3.4, 10.425], [1.397, 4.066, 12.944], [9.349, 5.873, 6.429], [5.916, 10.014, 9.997], [0.899, 10.53, 12.937], [0.68, 7.778, 10.381], [8.902, 1.745, 8.498], [5.7, 2.428, 10.774], [9.834, 4.478, 7.143], [4.19, 5.871, 10.776], [6.674, 3.264, 11.868], [10.424, 3.104, 10.921], [1.863, 9.152, 7.298], [10.144, 7.732, 8.079], [6.03, 9.548, 5.588], [9.42, 3.087, 6.338], [0.948, 4.583, 7.292], [9.185, 1.55, 6.897], [3.348, 5.159, 8.475], [5.025, 7.219, 10.626], [7.209, 9.273, 7.923], [2.166, 7.961, 6.184], [5.594, 1.658, 19.59], [10.246, 8.66, 9.397], [6.16, 4.687, 12.367], [1.078, 0.036, 7.66], [4.611, 9.432, 7.767], [5.838, 8.989, 8.721], [5.655, 7.423, 9.11], [0.581, 5.699, 17.62], [8.476, 6.124, 17.96], [1.816, 4.618, 23.303], [6.043, 4.772, 19.652], [5.707, 7.821, 19.691], [4.255, 1.109, 23.353], [1.912, 9.087, 15.709], [0.603, 9.495, 14.156], [1.851, 2.872, 21.346], [0.027, 10.088, 11.665], [1.815, 1.118, 23.299], [7.067, 8.113, 23.304], [0.452, 0.593, 19.394], [5.692, 4.612, 21.83], [0.444, 4.615, 21.827], [8.36, 6.361, 22.927], [1.619, 0.732, 16.245], [0.259, 1.613, 17.367], [3.651, 8.829, 16.83], [4.357, 6.067, 19.278], [7.744, 4.142, 15.618], [4.257, 4.611, 23.354], [5.692, 1.11, 21.831], [9.505, 1.114, 23.355], [9.905, 2.744, 15.927], [1.853, 9.863, 21.345], [6.129, 8.143, 17.057], [9.508, 4.613, 23.353], [3.675, 9.329, 14.443], [10.543, 8.399, 19.75], [9.824, 2.866, 21.537], [5.893, 10.656, 17.46], [9.349, 3.468, 13.302], [8.359, 9.861, 22.929], [9.829, 9.866, 21.54], [4.576, 2.861, 21.54], [4.778, 9.166, 18.413], [9.0, 8.263, 15.881], [7.102, 6.364, 21.344], [9.827, 6.364, 21.534], [6.405, 9.256, 14.794], [4.981, 8.014, 15.402], [3.92, 5.97, 17.403], [2.276, 4.751, 17.57], [8.358, 2.863, 22.93], [4.577, 9.86, 21.537], [7.103, 9.858, 21.346], [7.067, 4.615, 23.3], [1.817, 8.112, 23.297], [7.604, 9.592, 16.46], [1.853, 6.36, 21.341], [1.419, 5.462, 14.405], [7.954, 0.828, 15.121], [4.577, 6.361, 21.537], [0.441, 1.117, 21.83], [3.385, 10.613, 18.978], [8.275, 1.18, 19.829], [9.19, 0.22, 17.527], [1.862, 9.344, 19.174], [7.457, 3.036, 19.291], [9.509, 8.111, 23.35], [3.147, 4.531, 19.463], [0.444, 8.112, 21.825], [5.695, 8.11, 21.83], [3.108, 6.36, 22.926], [3.107, 2.863, 22.928], [4.257, 8.11, 23.354], [9.303, 4.756, 16.902], [3.108, 9.86, 22.928], [7.101, 2.862, 21.347], [7.064, 1.112, 23.3], [9.355, 7.467, 14.083], [4.101, 2.336, 17.486], [0.494, 1.578, 13.19], [8.159, 8.744, 18.616], [9.21, 3.421, 18.447], [3.223, 7.908, 19.332], [7.693, 1.416, 9.889], [7.01, 10.632, 13.392], [0.979, 8.794, 17.426], [10.123, 5.739, 15.142], [2.142, 7.176, 15.087], [6.751, 2.582, 17.534], [7.391, 6.925, 19.291], [3.009, 2.199, 15.84], [1.576, 2.888, 18.115], [9.155, 10.14, 19.404], [3.14, 2.449, 19.366], [9.991, 7.509, 17.825], [2.272, 4.118, 15.661], [8.34, 2.68, 14.713]]}, "run_times": ["melt and quench of 2 cells with the learned potential PET-MAD, 64 runs (163 atoms): 2,509 to 5,820 s each on 4 vCPUs (AMD EPYC, Intel Xeon).", "r²SCAN relaxation, 128 runs (163 atoms): 96 to 949 s each on 16 vCPUs (AMD EPYC, Intel Xeon).", "HSE06 single point, 4 runs (163 atoms): 372 to 1,101 s each on 16 vCPUs (AMD EPYC, Intel Xeon)."]}